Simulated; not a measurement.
{"formula": "RbNaN4", "space_group": "I4_1/amd", "property": "magnetic ground state among collinear orders", "method": {"name": "r²SCAN", "program": "dft", "known_error": "On metals with no moment on V to Ni or in an f shell in our tests, it told rightly whether a magnet has a net moment or is an antiferromagnet in 4 of 7, gave moments to 7 of 18 that have no magnetic order, and made weak magnets' moments several times too large. Its competing phases and elements may have used any of our builds. Put on one zero, their energies agreed within 0.13 meV per atom in nine of ten, but about one magnetic run in fifty ended in another state."}, "notes": ["The moments are spins alone, and a site's is that within a sphere whose radius is about 0.4 of its atom's shortest bond.", "The polarisation is averaged over about 0.1 eV.", "r²SCAN can give a metal moments that are too large, or that the real one lacks, and can choose the wrong order."], "caution": "Some of these results are doubtful; see the notes after them.", "values": {"magnetic_order": "ferromagnetic", "kind_of_order_is_decided_in_this_method": false, "net_moment_μB_per_formula_unit": 1.69, "magnetisation_T": 0.19, "site_moments_μB": {"N": 0.13}, "spin_polarisation_at_fermi_level_percent": 62, "list_of_orders": [{"order": "parallel spins", "energy_meV_per_magnetic_atom": 0}, {"order": "no moments", "energy_meV_per_magnetic_atom": 43}]}, "structure": {"origin_choice": 2, "cell": {"a": 5.987, "c": 11.635}, "sites": [["Rb", "4a", 0, 0.75, 0.125], ["Na", "4b", 0, 0.25, 0.375], ["N", "16h", 0, 0.1522, 0.6154]], "relaxed_in": "r²SCAN", "starting_structure": "a calculated one from the Alexandria database"}, "ground_state": {"method": "r²SCAN", "program": "dft", "energy_above_hull_meV_per_atom": 25}, "notes_on_the_results": {"notes": ["A rougher run with slight opposed spins ended close enough in energy to parallel spins that those may not be the lowest, so the kind of order isn't decided.", "By their coarse meshes of k-points, the list's energies can be several meV off.", "This is the lowest state found from seven collinear starts. The list's distances and energies, per N, are from rougher runs with fewer k-points, on the structure relaxed from parallel spins. With the two compared states relaxed and with the full k-points, the best other state lies 42 meV per N higher. One rougher run, whose opposed spins are slight within the atomic spheres, ended 5.6 meV per N above parallel spins, and isn't counted among the other states. So parallel spins may lead by less or not at all."]}}